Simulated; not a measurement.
{"material": "Cr(110) on Ta₂C(01−12) (anti-CdI₂ structure)", "family": "metal films on conducting carbides and nitrides", "design": {"metal": "Cr(110)", "substrate": "Ta2C(01-12)"}, "interface": "Cr(110) on Ta₂C(01−12) (anti-CdI₂ structure)", "metal_structure": "bcc", "model": "A clean film on a clean face, at 0 K. It is strained to a common cell with at least six of its atoms to a layer, and never to a smaller one or a multiple of that, even where the two lattices match, so it usually meets the face at many different sites. The work of adhesion is the work to part them, or twice the metal's surface energy if that is less. The contact angle follows from it by the Young–Dupré equation.", "method": "r²SCAN+rVV10 with PAW at 450 eV, in our DFT code. The learned potential PET-MAD searched for the face's reconstruction and the film's placing, and DFT relaxed the lowest that it found, with the ceramic's lower half held and the film's outer layers rigid. There is no dipole correction. Each material's crystal and surface energy, and an insulator's band edges, were calculated once beforehand, and aren't among this design's timed runs.", "check_against_measurements": {"summary": "The work of adhesion was compared with published wetting, mostly read at second hand (Samsonov 1980, Xiao 1996, Nicholas 1998, Frage 2002, and others). Nearly all is of liquid drops, whose works were divided by 0.78, the median ratio of the liquids' measured tensions to the calculated surface energies. Only six pairs on these crystals were scored, too few for a verdict. Changes between Ag, Cu, Co and Ni on TiN were 0.89 J/m² off, against 1.68 for predicting none. The one change of substrate was 2.7 J/m² off, against a single doubtful angle for Co on ZrN, so the least change is supported only for a change of metal. On TiN and TiC, Ag, Cu, Co and Sn came out 0.5 to 1.2 J/m² too high. Pairs that reacted in the laboratory or were disputed were left out, though some are allowed here, such as Co on TiC. The angle was not scored, and the height is unchecked. Those six are all on the rock salt structure. Two that were found later, Cu on Mo₂C and Ag on Ti₂SnC, were missed by 0.1 and 0.2 J/m². The second was calculated to wet fully, so its value is just twice silver's surface energy. The other structures are unchecked, as are films of Sb, Bi and compounds.", "properties": {"work of adhesion": {"bar": "missed, with an error in a change of 1.30 J/m² where at most 0.45 was allowed, on 4 independent changes where 8 were needed", "least_change_taken_as_resolved": "1.5 J/m²"}}}, "known_limit": "The work to part is the strained film's, while the metal's surface energy is the unstrained one. The contact angle, the cap on the work of adhesion and any interface energy therefore mix the two, and may be biased where the strain changes the film's area by over 5%, as it does in this cell. The size of that bias wasn't calculated.", "warnings": ["This method makes chromium far too magnetic, with 2.4 to 2.8 μB inside test films and a lattice constant of 2.945 Å in our DFT code, and 2.7 μB and 2.950 Å for the crystal in VASP, against a measured 0.62 μB and 2.884 Å (as quoted by Harris-Lee et al. 2021, arXiv:2103.02532). Held nonmagnetic, in cells of other strains, its surface energy was a quarter higher, and its work to part about 0.1 J/m² higher on three oxides and 1.0 higher on one nitride. So its values needn't be real chromium's.", "The pair was screened for reactions by a potential with no spin, which can miss this metal's."], "work_of_adhesion_J_per_m2": 4.01, "work_to_part_J_per_m2": 4.01, "work_to_part_before_sides_relax_J_per_m2": 4.46, "work_to_part_by_PET_MAD_J_per_m2": 4.28, "given_back_as_sides_relax_J_per_m2": {"film": 0.31, "ceramic": 0.14}, "contact_angle_degrees": 74, "metal_surface_energy_J_per_m2": 3.13, "ceramic_surface_energy_mean_of_both_faces_J_per_m2": 3.46, "first_layer_above_highest_ceramic_atom_angstrom": 2.01, "first_layer_to_nearest_ceramic_atom": {"Cr–Ta": {"least_angstrom": 2.46, "mean_angstrom": 2.73, "film_atoms": 12, "film_atoms_near_the_least": 6, "near_means_within_angstrom": 0.35}, "Cr–C": {"least_angstrom": 2.17, "mean_angstrom": 3.07, "film_atoms": 12, "film_atoms_near_the_least": 3, "near_means_within_angstrom": 0.35}}, "in_the_top_angstrom_of_a_cell_of_the_bare_face": "2 Ta and 1 C", "area_angstrom2": 67.9, "film_principal_strains": [-0.0191, -0.0595], "angle_as_laid_between_film_shortest_in_plane_bond_and_face_shortest_repeat_degrees": 30.4, "k_mesh": [4, 3, 1], "crystals": ["Ta₂C is indexed in P-3m1, with a = 3.103 Å, c = 4.933 Å, as DFT relaxed it. It started from the Crystallography Open Database's entry 8101059, which PET-MAD relaxed first."], "structure_relaxed_by_PET_MAD": {"cell_angstrom": [[3.103, 7.295, 0.0], [-9.308, 0.0, 0.0], [0.0, 0.0, 26.692]], "elements": ["Ta", "Ta", "Ta", "C", "C", "C", "Ta", "Ta", "Ta", "Ta", "Ta", "Ta", "C", "C", "C", "Ta", "Ta", "Ta", "Ta", "Ta", "Ta", "C", "C", "C", "Ta", "Ta", "Ta", "Ta", "Ta", "Ta", "C", "C", "C", "Ta", "Ta", "Ta", "Ta", "Ta", "Ta", "C", "C", "C", "Ta", "Ta", "Ta", "Cr", "Cr", "Cr", "Cr", "Cr", "Cr", "Cr", "Cr", "Cr", "Cr", "Cr", "Cr", "Cr", "Cr", "Cr", "Cr", "Cr", "Cr", "Cr", "Cr", "Cr", "Cr", "Cr", "Cr", "Cr", "Cr", "Cr", "Cr", "Cr", "Cr", "Cr", "Cr", "Cr", "Cr", "Cr", "Cr", "Cr", "Cr", "Cr", "Cr", "Cr", "Cr", "Cr", "Cr", "Cr", "Cr", "Cr", "Cr"], "positions_angstrom": [[-4.653, 5.422, 5.5], [-1.55, 5.422, 5.5], [1.553, 5.422, 5.5], [-6.204, 3.929, 5.597], [-3.102, 3.929, 5.597], [0.001, 3.929, 5.597], [-4.653, 2.494, 6.101], [-1.55, 2.494, 6.101], [-7.756, 2.494, 6.101], [-6.205, 0.162, 7.158], [-3.102, 0.162, 7.158], [0.001, 0.162, 7.158], [-4.653, 5.945, 7.527], [-1.551, 5.945, 7.527], [1.552, 5.945, 7.527], [-6.205, 4.449, 7.847], [-3.102, 4.449, 7.847], [0.001, 4.449, 7.847], [-4.654, 2.131, 8.99], [-1.551, 2.131, 8.99], [-7.757, 2.131, 8.99], [-6.206, 0.624, 9.308], [-3.103, 0.624, 9.308], [-0.0, 0.624, 9.308], [-4.651, 6.405, 9.654], [-1.548, 6.415, 9.64], [1.55, 6.412, 9.646], [-6.199, 4.136, 10.885], [-3.126, 4.142, 10.902], [-0.001, 4.116, 10.758], [-4.652, 2.593, 11.086], [-1.555, 2.599, 11.068], [-7.764, 2.589, 11.05], [-6.204, 1.096, 11.457], [-3.106, 1.086, 11.482], [-0.001, 1.069, 11.465], [-4.654, 6.146, 12.751], [-1.561, 6.107, 12.645], [1.492, 6.137, 12.667], [-6.22, 4.685, 13.334], [-3.106, 4.673, 13.334], [-0.006, 4.629, 12.872], [-4.695, 3.055, 13.184], [-1.489, 3.084, 13.127], [-7.762, 3.1, 13.103], [-0.456, 7.172, 14.921], [0.75, 10.992, 15.274], [-3.135, 8.426, 14.813], [-4.649, 4.848, 15.067], [-5.857, 9.657, 15.195], [-7.079, 5.912, 15.061], [1.54, 8.35, 14.93], [-0.001, 4.795, 14.937], [-0.952, 9.458, 15.358], [-2.675, 6.104, 15.037], [-3.487, 10.808, 15.246], [-5.236, 7.379, 15.04], [0.276, 8.979, 17.107], [-1.295, 5.435, 17.064], [-2.342, 10.238, 17.123], [-3.895, 6.652, 17.047], [-4.934, 11.482, 17.092], [-6.48, 7.8, 17.089], [0.764, 6.595, 17.028], [2.283, 10.261, 17.076], [-1.845, 7.77, 17.096], [-0.295, 11.505, 17.147], [-4.414, 9.038, 17.098], [-5.967, 5.434, 17.12], [-0.538, 7.216, 19.109], [1.014, 10.864, 19.109], [-3.123, 8.432, 19.109], [-4.675, 4.785, 19.109], [-5.709, 9.648, 19.109], [-7.26, 6.001, 19.109], [1.531, 8.432, 19.109], [-0.02, 4.785, 19.109], [-1.055, 9.648, 19.109], [-2.606, 6.001, 19.109], [-3.64, 10.864, 19.109], [-5.192, 7.216, 19.109], [0.238, 9.04, 21.192], [-1.313, 5.393, 21.192], [-2.348, 10.256, 21.192], [-3.899, 6.609, 21.192], [-4.933, 11.472, 21.192], [-6.485, 7.824, 21.192], [0.755, 6.609, 21.192], [2.307, 10.256, 21.192], [-1.83, 7.824, 21.192], [-0.279, 11.472, 21.192], [-4.416, 9.04, 21.192], [-5.968, 5.393, 21.192]]}, "structure_relaxed_by_DFT": {"cell_angstrom": [[3.103, 7.295, 0.0], [-9.308, 0.0, 0.0], [0.0, 0.0, 26.692]], "elements": ["Ta", "Ta", "Ta", "C", "C", "C", "Ta", "Ta", "Ta", "Ta", "Ta", "Ta", "C", "C", "C", "Ta", "Ta", "Ta", "Ta", "Ta", "Ta", "C", "C", "C", "Ta", "Ta", "Ta", "Ta", "Ta", "Ta", "C", "C", "C", "Ta", "Ta", "Ta", "Ta", "Ta", "Ta", "C", "C", "C", "Ta", "Ta", "Ta", "Cr", "Cr", "Cr", "Cr", "Cr", "Cr", "Cr", "Cr", "Cr", "Cr", "Cr", "Cr", "Cr", "Cr", "Cr", "Cr", "Cr", "Cr", "Cr", "Cr", "Cr", "Cr", "Cr", "Cr", "Cr", "Cr", "Cr", "Cr", "Cr", "Cr", "Cr", "Cr", "Cr", "Cr", "Cr", "Cr", "Cr", "Cr", "Cr", "Cr", "Cr", "Cr", "Cr", "Cr", "Cr", "Cr", "Cr", "Cr"], "positions_angstrom": [[-4.653, 5.422, 5.5], [-1.55, 5.422, 5.5], [1.553, 5.422, 5.5], [-6.204, 3.929, 5.597], [-3.102, 3.929, 5.597], [0.001, 3.929, 5.597], [-4.653, 2.494, 6.101], [-1.55, 2.494, 6.101], [-7.756, 2.494, 6.101], [-6.205, 0.162, 7.158], [-3.102, 0.162, 7.158], [0.001, 0.162, 7.158], [-4.653, 5.945, 7.527], [-1.551, 5.945, 7.527], [1.552, 5.945, 7.527], [-6.205, 4.449, 7.847], [-3.102, 4.449, 7.847], [0.001, 4.449, 7.847], [-4.654, 2.131, 8.99], [-1.551, 2.131, 8.99], [-7.757, 2.131, 8.99], [-6.206, 0.624, 9.308], [-3.103, 0.624, 9.308], [0.0, 0.624, 9.308], [-4.65, 6.413, 9.625], [-1.556, 6.419, 9.617], [1.556, 6.412, 9.634], [-6.211, 4.122, 10.821], [-3.107, 4.096, 10.812], [0.002, 4.142, 10.758], [-4.665, 2.602, 11.083], [-1.542, 2.606, 11.044], [-7.763, 2.613, 11.05], [-6.206, 1.096, 11.452], [-3.109, 1.076, 11.46], [0.002, 1.081, 11.441], [-4.653, 6.106, 12.596], [-1.569, 6.103, 12.6], [1.56, 6.135, 12.784], [-6.199, 4.605, 13.08], [-3.096, 4.634, 13.091], [-0.022, 4.673, 12.891], [-4.662, 3.081, 13.18], [-1.499, 3.107, 13.095], [-7.827, 3.101, 13.102], [-0.932, 7.532, 14.996], [0.472, 11.222, 15.248], [-3.479, 8.736, 14.995], [-5.146, 5.136, 15.186], [-6.148, 9.946, 15.339], [-7.676, 6.362, 15.423], [1.072, 8.75, 15.175], [-0.305, 5.044, 15.007], [-1.471, 9.923, 15.594], [-3.023, 6.295, 15.06], [-3.954, 11.196, 15.356], [-5.69, 7.605, 14.859], [-0.165, 9.339, 17.393], [-1.717, 5.715, 17.274], [-2.773, 10.571, 17.41], [-4.321, 6.94, 17.254], [-5.346, 11.78, 17.377], [-6.899, 8.153, 17.369], [0.323, 6.916, 17.329], [1.882, 10.588, 17.332], [-2.262, 8.076, 17.343], [-0.69, 11.835, 17.379], [-4.825, 9.33, 17.319], [-6.364, 5.74, 17.367], [-0.953, 7.532, 19.468], [0.598, 11.179, 19.468], [-3.539, 8.747, 19.468], [-5.09, 5.1, 19.468], [-6.124, 9.963, 19.468], [-7.676, 6.316, 19.468], [1.116, 8.747, 19.468], [-0.436, 5.1, 19.468], [-1.47, 9.963, 19.468], [-3.022, 6.316, 19.468], [-4.056, 11.179, 19.468], [-5.607, 7.532, 19.468], [-0.177, 9.355, 21.55], [-1.729, 5.708, 21.55], [-2.763, 10.571, 21.55], [-4.314, 6.924, 21.55], [-5.349, 11.787, 21.55], [-6.9, 8.14, 21.55], [0.34, 6.924, 21.551], [1.891, 10.571, 21.551], [-2.246, 8.14, 21.551], [-0.694, 11.787, 21.551], [-4.831, 9.355, 21.551], [-6.383, 5.708, 21.551]]}, "run_times": ["search of a film's placings with PET-MAD (93 atoms): 52 s on 16 vCPUs (Intel Xeon).", "r²SCAN+rVV10 relaxation of a slab in our DFT code, 7 runs (45 to 93 atoms): 34 to 5,043 s each on 16 vCPUs (AMD EPYC)."]}